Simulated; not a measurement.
{"formula": "MgBi2", "space_group": "C2/m", "property": "electron–phonon coupling and superconductivity", "method": {"name": "An attempt at harmonic phonons and their coupling to the electrons by linear response in r²SCAN, without spin–orbit coupling", "program": "dft", "known_error": "In our tests, several metals that have been made had an imaginary phonon in PBEsol, and of the 48 that didn't, three had one in r²SCAN."}, "notes": ["The run wasn't on the structure given, but on the one to which it relaxes again in r²SCAN without dispersion forces."], "caution": "The crystal's structure or ground state is in some doubt; see the notes after the results.", "structure": {"cell": {"a": 11.635, "b": 3.388, "c": 9.862, "beta": 117.92}, "sites": [["Mg", "4i", 0.2116, 0, 0.1293], ["Bi", "4i", 0.1503, 0, 0.5685], ["Bi", "4i", 0.4819, 0, 0.154]], "relaxed_in": "r²SCAN+rVV10", "starting_structure": "a calculated one from the Materials Project"}, "values": {"electron_phonon_coupling_lambda": null, "superconducting_temperature_K": null}, "ground_state": {"method": "r²SCAN+rVV10", "program": "dft", "energy_above_hull_meV_per_atom": 125, "magnetic_order": "none"}, "notes_on_the_results": {"notes": ["No value is given. r²SCAN relaxes it to a rather different crystal.", "In r²SCAN it has an imaginary harmonic phonon, of 4.6i meV at q = (0.5, 0.5, −0.5) in the reciprocal axes of the cell that is given. The crystal may distort, or be held by its atoms' own motion, or the functional may be wrong. A mode this small can also come from too few k-points. In that phonon, Bi has 82% of the atoms' mean square displacement and Mg 18%. That displacement is 80% along b and 20% in the plane of a and c. Of the mean square motion between Bi and its nearest neighbours (Bi and Mg), 52% is along the bonds and the rest across them. The run stops at the first phonon past about 2.5i meV, so any that it hadn't reached may be more strongly imaginary. There were 2 runs, in which the phonons' mesh, the k-points and the Fermi surface's mesh stood for supercells of the following widths. At 12, 36 and 95 Å, some phonons came out imaginary between the calculated wavevectors. At 15, 29 and 117 Å, a calculated phonon was imaginary, at 4.6i meV.", "The remaining notes are on the crystal's structure and ground state.", "Another structure of this formula, one from the Materials Project in space group C2/m too but with its atoms arranged differently, lies 14 meV per atom below the crystal."]}, "run_times": {"this_property": ["r²SCAN single point, 2 runs (6 atoms): 5 s (54 k-points) and 14 s (525 k-points) on 4 vCPUs (Intel Xeon 6975P-C).", "r²SCAN relaxation, 2 runs (6 atoms): 26 s (216 k-points, 9 steps) and 59 s (225 k-points, 15 steps) on 4 vCPUs (Intel Xeon 6975P-C).", "r²SCAN relaxation (6 atoms, 525 k-points, 8 steps): 26 s on 16 vCPUs (AMD EPYC).", "r²SCAN DFPT electron–phonon coupling with its ground state, Boltzmann resistivity and Eliashberg equations, stopped early after an imaginary phonon, 2 runs (6 atoms): 26 min (192 k-points, 24-point q-mesh) and 38 min (270 k-points, 10-point q-mesh) on 60 vCPUs (AMD EPYC).", "Together these used 64 vCPU-hours."]}}